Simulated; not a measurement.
{"formula": "Ca2YGa6", "space_group": "P6/mmm", "property": "orbital make-up of the electronic states", "method": {"name": "r²SCAN, with Löwdin's projections of the states", "program": "our DFT code", "known_error": "In our tests on 61 crystals, our DFT code and VASP agreed within 0.05 eV on a centre and 1 point on a share nine times in ten, but another choice of orbitals often changes a share by 10 to 60% of itself, and typically moves a centre by 0.1 eV, or by 0.3 for an early metal's d and 0.7 for a metal's p."}, "notes": ["Our DFT code projects the states on free atoms' orbitals, made orthogonal by Löwdin's method, and our own script averages over energy, so counts and shares are approximate.", "A shell's centre is the mean energy of the middle 80% of its filled states, over all its element's atoms, and its marks are the means around their 10% and 90% points. Its count includes its share of the bonds, so a formally empty shell has one too.", "Energies are from the Fermi level, and states are counted down to −17 eV. A shell may have gaps between its marks, so its centre is a mean and needn't be a level. Weight in a distant band can pull a mark far out, and the centre too.", "Densities of states are of both spins, and are converged to about 5%, except beside narrow peaks and in dips. Those at the Fermi level are averaged over about 0.1 eV, so beside a steep edge they take in its tail.", "The rest of the states lies in shells that aren't named, such as most elements' outer s, or in no orbital, as between the atoms. Most metals' empty p shells aren't projected on, so their neighbours' counts and shares take in part of that weight.", "The empty d shell of Ca is projected on for the shares, and not for the counts.", "The d shells of Ca and Y are wide enough to take in part of the neighbours' states, so their weight in the filled states and at the Fermi level can be too high."], "values": {"filled_shells": {"Y 4d": {"electrons_per_atom": 1.9, "centre_eV": -1.93, "lower_mark_eV": -6.9, "upper_mark_eV": -0.2}, "Ga 4s": {"electrons_per_atom": 1.0, "centre_eV": -6.92, "lower_mark_eV": -9.2, "upper_mark_eV": -3.1}, "Ga 4p": {"electrons_per_atom": 2.6, "centre_eV": -2.54, "lower_mark_eV": -7.0, "upper_mark_eV": -0.5}}, "states_at_the_fermi_level_per_eV_per_atom": 0.32, "mean_states_per_eV_per_atom_in_ranges_from_the_fermi_level": {"−1.5 to 0 eV": 0.53, "−0.3 to 0 eV": 0.39, "0 to 0.3 eV": 0.34, "0 to 1.5 eV": 0.31}, "shares_at_the_fermi_level_percent": {"Ga 4p": 53, "Y 4d": 24, "Ca 3d": 20, "Ga 4s": 1, "the rest": 2}, "states_at_the_fermi_level_per_eV_per_atom_of_its_element": {"Ca 3d": 0.29, "Y 4d": 0.69, "Ga 4s": 0.005, "Ga 4p": 0.26}}, "structure": {"cell": {"a": 7.297, "c": 4.311}, "sites": [["Ca", "2c", "1/3", "2/3", 0], ["Y", "1a", 0, 0, 0], ["Ga", "6k", 0.3314, 0, 0.5]], "relaxed_in": "r²SCAN", "starting_structure": "a calculated one from the Alexandria database"}, "ground_state": {"method": "r²SCAN", "program": "our DFT code", "energy_above_hull_meV_per_atom": 23, "magnetic_order": "none"}, "notes_on_the_results": {"notes": ["Within 1.5 eV of the Fermi level the density of states, per eV and atom and averaged over about 0.1 eV, is highest (0.63) at −0.70 eV. It stays above half of that from −2.98 to +0.38 eV, which reaches beyond those 1.5 eV. Within 1.5 eV of the Fermi level it is lowest (0.25) at +0.50 eV."]}, "run_times": {"this_property": ["Our DFT code, r²SCAN single point with density of states, 2 runs (9 atoms, 288 k-points, 1,815-point k-mesh for the density of states): 12 to 13 s each on 16 vCPUs (AMD EPYC).", "Of these, the runs added for the analysis of the shells (methods run: r²SCAN) used 3.5 vCPU-minutes.", "Of these, the runs added for the analysis of the Fermi level (methods run: r²SCAN) used 3.2 vCPU-minutes.", "A calculation may also rest on runs that weren't added for it."]}}